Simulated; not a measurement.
{"formula": "C16H14N4O5", "space_group": "P-1", "property": "electric field gradients and quadrupole couplings", "method": {"name": "r²SCAN+rVV10", "program": "dft", "known_error": "In our tests on 74 crystals, 83 quadrupole couplings of various elements lay typically 10% from the measured ones, and within 25% four times in five, though small ones can be far off."}, "notes": ["The gradients are for atoms at rest. Vzz is the tensor's principal value of largest size. A coupling is the size of eQVzz/h, for the isotope's tabulated quadrupole moment Q (Stone, IAEA, INDC(NDS)-0833, 2021). A site's number counts its element's sites in the structure's order.", "Our tests had no ²H, and no ¹⁴N in a molecule. Where water or a CH₃, NH₃ or NH₄ group turns, a measured coupling is an average, and can be far smaller.", "The remaining notes are on the crystal's structure and ground state.", "In a crystal of molecules, the gap in r²SCAN+rVV10 was typically 35 to 45% narrower than by G₀W₀ in our tests."], "caution": "Some of these results are doubtful; see the notes after them.", "values": {"sites": {"C1": {"Vzz_1e21_V_per_m2": 3.28, "asymmetry": 0.04}, "C2": {"Vzz_1e21_V_per_m2": 1.39, "asymmetry": 0.84}, "C3": {"Vzz_1e21_V_per_m2": -1.7, "asymmetry": 0.87}, "C4": {"Vzz_1e21_V_per_m2": -2.5, "asymmetry": 0.42}, "C5": {"Vzz_1e21_V_per_m2": 1.8, "asymmetry": 0.36}, "C6": {"Vzz_1e21_V_per_m2": -2.47, "asymmetry": 0.42}, "C7": {"Vzz_1e21_V_per_m2": 1.35, "asymmetry": 0.88}, "C8": {"Vzz_1e21_V_per_m2": 2.33, "asymmetry": 0.14}, "C9": {"Vzz_1e21_V_per_m2": 3.23, "asymmetry": 0.18}, "C10": {"Vzz_1e21_V_per_m2": 3.28, "asymmetry": 0.06}, "C11": {"Vzz_1e21_V_per_m2": 3.38, "asymmetry": 0.88}, "C12": {"Vzz_1e21_V_per_m2": -1.78, "asymmetry": 0.88}, "C13": {"Vzz_1e21_V_per_m2": 1.85, "asymmetry": 0.34}, "C14": {"Vzz_1e21_V_per_m2": 3.4, "asymmetry": 0.89}, "C15": {"Vzz_1e21_V_per_m2": 2.38, "asymmetry": 0.12}, "C16": {"Vzz_1e21_V_per_m2": 3.23, "asymmetry": 0.15}, "H1": {"Vzz_1e21_V_per_m2": 2.85, "asymmetry": 0.05, "isotope": "2H", "quadrupole_coupling_size_MHz": 0.197, "highest_NQR_line_MHz": 0.15}, "H2": {"Vzz_1e21_V_per_m2": 2.9, "asymmetry": 0.07, "isotope": "2H", "quadrupole_coupling_size_MHz": 0.201, "highest_NQR_line_MHz": 0.154}, "H3": {"Vzz_1e21_V_per_m2": 2.9, "asymmetry": 0.05, "isotope": "2H", "quadrupole_coupling_size_MHz": 0.2, "highest_NQR_line_MHz": 0.153}, "H4": {"Vzz_1e21_V_per_m2": 2.97, "asymmetry": 0.11, "isotope": "2H", "quadrupole_coupling_size_MHz": 0.206, "highest_NQR_line_MHz": 0.16}, "H5": {"Vzz_1e21_V_per_m2": 2.89, "asymmetry": 0.11, "isotope": "2H", "quadrupole_coupling_size_MHz": 0.2, "highest_NQR_line_MHz": 0.155}, "H6": {"Vzz_1e21_V_per_m2": 2.92, "asymmetry": 0.07, "isotope": "2H", "quadrupole_coupling_size_MHz": 0.202, "highest_NQR_line_MHz": 0.155}, "H7": {"Vzz_1e21_V_per_m2": 3.12, "asymmetry": 0.14, "isotope": "2H", "quadrupole_coupling_size_MHz": 0.216, "highest_NQR_line_MHz": 0.169}, "H8": {"Vzz_1e21_V_per_m2": 2.92, "asymmetry": 0.05, "isotope": "2H", "quadrupole_coupling_size_MHz": 0.202, "highest_NQR_line_MHz": 0.154}, "H9": {"Vzz_1e21_V_per_m2": 2.92, "asymmetry": 0.15, "isotope": "2H", "quadrupole_coupling_size_MHz": 0.202, "highest_NQR_line_MHz": 0.159}, "H10": {"Vzz_1e21_V_per_m2": 2.93, "asymmetry": 0.06, "isotope": "2H", "quadrupole_coupling_size_MHz": 0.202, "highest_NQR_line_MHz": 0.155}, "H11": {"Vzz_1e21_V_per_m2": 2.85, "asymmetry": 0.05, "isotope": "2H", "quadrupole_coupling_size_MHz": 0.197, "highest_NQR_line_MHz": 0.15}, "H12": {"Vzz_1e21_V_per_m2": 2.51, "asymmetry": 0.15, "isotope": "2H", "quadrupole_coupling_size_MHz": 0.174, "highest_NQR_line_MHz": 0.137}, "H13": {"Vzz_1e21_V_per_m2": 2.9, "asymmetry": 0.07, "isotope": "2H", "quadrupole_coupling_size_MHz": 0.2, "highest_NQR_line_MHz": 0.153}, "H14": {"Vzz_1e21_V_per_m2": 2.42, "asymmetry": 0.14, "isotope": "2H", "quadrupole_coupling_size_MHz": 0.167, "highest_NQR_line_MHz": 0.131}, "O1": {"Vzz_1e21_V_per_m2": 12.7, "asymmetry": 0.3, "isotope": "17O", "quadrupole_coupling_size_MHz": 7.87, "highest_NQR_line_MHz": 2.32}, "O2": {"Vzz_1e21_V_per_m2": 12.7, "asymmetry": 0.25, "isotope": "17O", "quadrupole_coupling_size_MHz": 7.89, "highest_NQR_line_MHz": 2.34}, "O3": {"Vzz_1e21_V_per_m2": -11.3, "asymmetry": 0.85, "isotope": "17O", "quadrupole_coupling_size_MHz": 6.98, "highest_NQR_line_MHz": 1.89}, "O4": {"Vzz_1e21_V_per_m2": -14.6, "asymmetry": 0.21, "isotope": "17O", "quadrupole_coupling_size_MHz": 9.07, "highest_NQR_line_MHz": 2.7}, "O5": {"Vzz_1e21_V_per_m2": -14.4, "asymmetry": 0.2, "isotope": "17O", "quadrupole_coupling_size_MHz": 8.94, "highest_NQR_line_MHz": 2.66}, "N1": {"Vzz_1e21_V_per_m2": -8.79, "asymmetry": 0.62, "Vzz_axis": "at 36° to its shortest bond (to C)", "isotope": "14N", "quadrupole_coupling_size_MHz": 4.34, "highest_NQR_line_MHz": 3.93}, "N2": {"Vzz_1e21_V_per_m2": -6.73, "asymmetry": 0.92, "Vzz_axis": "at 90° to the line to its nearest atom, an H", "isotope": "14N", "quadrupole_coupling_size_MHz": 3.33, "highest_NQR_line_MHz": 3.26}, "N3": {"Vzz_1e21_V_per_m2": -8.66, "asymmetry": 0.64, "Vzz_axis": "at 36° to its shortest bond (to C)", "isotope": "14N", "quadrupole_coupling_size_MHz": 4.28, "highest_NQR_line_MHz": 3.9}, "N4": {"Vzz_1e21_V_per_m2": -6.54, "asymmetry": 0.98, "isotope": "14N", "quadrupole_coupling_size_MHz": 3.23, "highest_NQR_line_MHz": 3.22}}}, "structure": {"cell": {"a": 4.879, "b": 10.746, "c": 14.354, "alpha": 82.58, "beta": 83.68, "gamma": 79.22}, "sites": [["C", "2i", 0.0238, 0.3225, 0.4546], ["C", "2i", 0.0201, 0.2602, 0.968], ["C", "2i", 0.0615, 0.0868, 0.7089], ["C", "2i", 0.0556, 0.3694, 0.9053], ["C", "2i", 0.0854, 0.1793, 0.6296], ["C", "2i", 0.0881, 0.8497, 0.4345], ["C", "2i", 0.1202, 0.7786, 0.5234], ["C", "2i", 0.1948, 0.3526, 0.518], ["C", "2i", 0.2281, 0.2821, 0.6049], ["C", "2i", 0.2216, 0.1517, 0.9586], ["C", "2i", 0.2257, 0.7345, 0.9627], ["C", "2i", 0.2475, 0.4931, 0.7882], ["C", "2i", 0.29, 0.3693, 0.8378], ["C", "2i", 0.3025, 0.8135, 0.587], ["C", "2i", 0.4536, 0.1507, 0.8913], ["C", "2i", 0.4917, 0.2589, 0.8315], ["H", "2i", -0.0041, 0.6213, 0.6134], ["H", "2i", 0.1602, 0.0732, 0.7741], ["H", "2i", 0.1954, 0.0653, 1.0039], ["H", "2i", 0.1886, 0.2787, 0.2079], ["H", "2i", 0.2306, 0.1293, 0.2479], ["H", "2i", 0.3038, 0.4323, 0.4975], ["H", "2i", 0.2879, 0.4778, 0.0724], ["H", "2i", 0.3631, 0.3054, 0.6526], ["H", "2i", 0.3385, 0.9967, 0.4163], ["H", "2i", 0.3763, 0.5345, 0.731], ["H", "2i", 0.3269, 0.7425, 0.2196], ["H", "2i", 0.4129, 0.8246, 0.8604], ["H", "2i", 0.3959, 0.9366, 0.1146], ["H", "2i", 0.4615, 0.7689, 0.7052], ["O", "2i", 0.2386, 0.8402, 0.9047], ["O", "2i", 0.3262, 0.7399, 0.668], ["O", "2i", 0.3295, 0.2011, 0.2226], ["O", "2i", 0.4039, 0.6381, 0.9599], ["O", "2i", 0.4229, 0.9045, 0.5648], ["N", "2i", 0.0116, 0.5615, 0.8215], ["N", "2i", 0.1028, 0.5135, 0.1074], ["N", "2i", 0.1112, 0.9888, 0.3052], ["N", "2i", 0.2006, 0.9503, 0.392]], "relaxed_in": "r²SCAN+rVV10", "starting_structure": "a measured one from the Crystallography Open Database"}, "ground_state": {"method": "r²SCAN+rVV10", "program": "dft", "energy_above_hull_meV_per_atom": 207, "magnetic_order": "none"}, "notes_on_the_results": {"notes": ["By Löwdin's projections, N1's p orbital along the axis of Vzz holds 1.52 electrons, and the two across it 1.12 each on average; N2's p orbital along the axis of Vzz holds 1.52 electrons, and the two across it 1.18 each on average; N3's p orbital along the axis of Vzz holds 1.51 electrons, and the two across it 1.13 each on average. These counts move charge from anions to cations, so they compare only between sites with like neighbours, and to about 0.03 electron. In our tests such counts followed large changes of a gradient, but not always those of about 10%.", "Where the asymmetry is near 1, Vzz's sign and axis say little.", "The remaining notes are on the crystal's structure and ground state.", "Its volume ends 5% smaller than in the measured structure from which it began. The calculation leaves out thermal and zero-point expansion."]}, "run_times": {"this_property": ["r²SCAN+rVV10 single point with electric field gradients (78 atoms, 64 k-points): 46 s on 16 vCPUs (Intel Xeon).", "r²SCAN+rVV10 single point (78 atoms, 64 k-points): 99 s on 16 vCPUs (Intel Xeon).", "Together these used 39 vCPU-minutes."]}}